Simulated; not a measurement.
{"formula": "Cs2AgF4", "space_group": "I4/mmm", "property": "optical response and colour of a metal", "method": {"name": "r²SCAN", "program": "dft", "known_error": "In our tests on 21 metals, its reflectance near 633 nm missed the measured one by 4 percentage points in the median, but by 19 to 28 in copper, TiN and AuAl₂, and in an earlier test by 38 in VN."}, "notes": ["The spectrum is that of independent particles, without local fields or spin–orbit coupling. The free electrons' damping isn't calculated, but taken as 0.1 eV. The transitions between bands are smeared by 0.1 eV, and their lifetimes, which would smooth peaks and dips, are left out.", "A reflectance is a flat surface's at normal incidence, and the colour is that of its mirror reflection in daylight. They and ε are means over polarisations. The film is free-standing and has that mean ε, and the sunlight is AM1.5G. The sphere is far smaller than the wavelength, and a value for a range is a mean over photon energy. The dip is the lowest clear local minimum from 390 to 750 nm, and its place is only rough.", "These are the figures of the magnetic order that is given, and can change much with that order. The plasma energy and colour can be far off if the moments are false.", "The lowest plasmon is taken as the first energy at which ε₁ rises through zero with an ε₂ under 2, or under 5 if that zero is sharp. The strongest peak of energy loss can lie far higher.", "The remaining notes are on the crystal's structure and ground state.", "A real form can lie above another if it is made at high pressure or temperature. DFT can also misrank two forms, as r²SCAN puts rutile above anatase, and hcp Co above bcc.", "Without a U, r²SCAN can turn an insulating oxide or halide with moments into a metal.", "r²SCAN can give a metal moments that are too large, or that the real one lacks, and can choose the wrong order."], "caution": "The crystal's structure or ground state is in some doubt; see the notes after the results.", "values": {"unscreened_plasma_energy_of_free_electrons_eV": 1.68, "least_unscreened_plasma_energy_over_polarisations_eV": 0.1, "polarisation_of_plasmon_and_onset": "across c", "lowest_plasmon_eV": 1.69, "interband_onset_eV": 0.33, "width_of_clear_window_above_plasmon_eV": 7.23, "reflectance_percent": {"450 nm": 5, "550 nm": 4, "633 nm": 4, "650 nm": 4}, "permittivity_at_633_nm": {"ε1": 1.7, "ε2": 0.07}, "dip_in_reflectance": {"wavelength_nm": 610, "reflectance_percent": 3}, "interband_ε2": {"0.5 eV": 2.9, "0.75 eV": 2.7, "1 eV": 1.6, "1.25 eV": 0.63, "1.5 eV": 0.46, "2 eV": 0.03, "3 eV": 0.35, "5 eV": 0.08}, "colour_CIELAB": {"L*": 22, "a*": 4, "b*": -9, "C*": 9}, "sunlight_absorbed_by_an_opaque_piece_percent": 80, "daylight_through_a_10_nm_film_percent": 98, "width_of_hyperbolic_range_eV": 0.47, "absorption_of_a_small_sphere_in_water_um2_per_um3": {"400 to 700 nm": 1.0, "700 to 1350 nm": 16}, "mean_interband_ε2_from_800_to_2500_nm": 1.6}, "structure": {"cell": {"a": 4.501, "c": 14.425}, "sites": [["Cs", "4e", 0, 0, 0.3564], ["Ag", "2a", 0, 0, 0], ["F", "4c", 0, 0.5, 0], ["F", "4e", 0, 0, 0.1485]], "relaxed_in": "r²SCAN", "starting_structure": "a calculated one from the Materials Project"}, "ground_state": {"method": "r²SCAN", "program": "dft", "energy_above_hull_meV_per_atom": 12, "magnetic_order": "ferromagnetic", "kind_of_order_is_decided_in_this_method": false}, "notes_on_the_results": {"notes": ["The free electrons' plasma energy is 1.68 eV (2.1 across c and 0.1 along c). The plasmon is given for light polarised across c, where the crystal conducts best. With the transitions between bands, the lowest plasmon lies at 1.69 eV, where that polarisation's ε₁ rises through zero and ε₂, with the free electrons' part, is 0.40. By axis, the lowest plasmons are: 1.69 eV across c and 4.15 eV along c.", "Up to 8 eV, the mean ε₂ of the transitions between bands has local peaks of 3.0 at 0.6 eV and 1.8 at 3.7 eV. For light polarised across c, the ε₂ of the transitions between bands first reaches 1 at 0.33 eV. It stays under 1 from the plasmon up to 8.92 eV, which is a clear window of 7.23 eV.", "At 633 nm, depending on the polarisation, it reflects 1% across c and 9% along c, a contrast of 9 points by the unrounded values.", "Between 0.5 and 5 eV, a small sphere of it in water absorbs with its most prominent peak at 1.10 eV, where its cross-section for each volume is 34 μm² per μm³ and ε is −2.7 + 1.9i for the polarisation that absorbs most. The sphere's plasmon needs ε₁ near −3.5 and a small ε₂.", "From 0.88 eV to 1.35 eV the crystal is hyperbolic: ε₁ is negative for one polarisation and positive for another, and in both larger in size than ε₂. The loss matters least at 1.16 eV, where ε is −2.2 + 1.5i across c and 3.2 + 0.00i along c. Its lower end is set by the negative ε₁, and just beyond it ε is −4.1 + 4.1i across c. Its upper end is set by the negative ε₁, and just beyond it ε is −0.90 + 0.92i across c. The next widest such range is from 0.30 to 0.73 eV.", "The remaining notes are on the crystal's structure and ground state.", "The crystal lies 12 meV per atom above another structure of this formula, one from the Materials Project in space group Cmce.", "The magnetic order is undecided, since the lowest states are too close to rank with confidence.", "The Ag ions lie on a symmetry axis and, by a rough count from the net moment, may have their d level partly filled, and no run started from a Jahn–Teller distortion that alternates from ion to ion. So r²SCAN could have missed a gap that needs such a distortion, or an order of the orbitals or charges."]}, "run_times": {"this_property": ["r²SCAN single point with independent-particle optics (7 atoms, 1,024 k-points, 43 empty bands, k·p interpolation between the k-points, spin-polarised): 5.0 min on 16 vCPUs (AMD EPYC)."]}}